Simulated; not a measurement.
{"material": "K(110) on Ta₂C(0001) (anti-CdI₂ structure)", "family": "metal films on conducting carbides and nitrides", "design": {"metal": "K(110)", "substrate": "Ta2C(0001)"}, "interface": "K(110) on Ta₂C(0001) (anti-CdI₂ structure)", "metal_structure": "bcc", "model": "A clean film on a clean face, at 0 K. It is strained to a common cell with at least six of its atoms to a layer, and never to a smaller one or a multiple of that, even where the two lattices match, so it usually meets the face at many different sites. The work of adhesion is the work to part them, or twice the metal's surface energy if that is less. The contact angle follows from it by the Young–Dupré equation.", "method": "r²SCAN+rVV10 with PAW at 450 eV, in the DFT code. The learned potential PET-MAD searched for the face's reconstruction and the film's placing, and DFT relaxed the lowest that it found, with the ceramic's lower half held and the film's outer layers rigid. There is no dipole correction. Each material's crystal and surface energy, and an insulator's band edges, were calculated once beforehand, and aren't among this design's timed runs.", "check_against_measurements": {"summary": "The work of adhesion was compared with published wetting, mostly read at second hand (Samsonov 1980, Xiao 1996, Nicholas 1998, Frage 2002, and others). Nearly all is of liquid drops, whose works were divided by 0.78, the median ratio of the liquids' measured tensions to the calculated surface energies. Only six pairs on these crystals were scored, too few for a verdict. Changes between Ag, Cu, Co and Ni on TiN were 0.89 J/m² off, against 1.68 for predicting none. The one change of substrate was 2.7 J/m² off, against a single doubtful angle for Co on ZrN, so the least change is supported only for a change of metal. On TiN and TiC, Ag, Cu, Co and Sn came out 0.5 to 1.2 J/m² too high. Pairs that reacted in the laboratory or were disputed were left out, though some are allowed here, such as Co on TiC. The angle was not scored, and the height is unchecked. Those six are all on the rock salt structure. Two that were found later, Cu on Mo₂C and Ag on Ti₂SnC, were missed by 0.1 and 0.2 J/m². The second was calculated to wet fully, so its value is just twice silver's surface energy. The other structures are unchecked, as are films of Sb, Bi and compounds.", "properties": {"work of adhesion": {"bar": "missed, with an error in a change of 1.30 J/m² where at most 0.45 was allowed, on 4 independent changes where 8 were needed", "least_change_taken_as_resolved": "1.5 J/m²"}}}, "work_of_adhesion_J_per_m2": 0.26, "work_to_part_J_per_m2": 1.2, "work_to_part_before_sides_relax_J_per_m2": 1.22, "work_to_part_by_PET_MAD_J_per_m2": 0.82, "given_back_as_sides_relax_J_per_m2": {"film": 0.01, "ceramic": 0.01}, "contact_angle_degrees": 0, "metal_surface_energy_J_per_m2": 0.13, "ceramic_surface_energy_mean_of_both_faces_J_per_m2": 3.41, "first_layer_above_highest_ceramic_atom_angstrom": 3.21, "first_layer_to_nearest_ceramic_atom": {"K–Ta": {"least_angstrom": 3.24, "mean_angstrom": 3.37, "film_atoms": 7, "film_atoms_near_the_least": 7, "near_means_within_angstrom": 0.35}, "K–C": {"least_angstrom": 4.5, "mean_angstrom": 4.6, "film_atoms": 7, "film_atoms_near_the_least": 7, "near_means_within_angstrom": 0.35}}, "in_the_top_angstrom_of_a_cell_of_the_bare_face": "1 Ta", "area_angstrom2": 141.7, "film_principal_strains": [0.0137, 0.0051], "angle_as_laid_between_film_shortest_in_plane_bond_and_face_shortest_repeat_degrees": 24.5, "k_mesh": [5, 1, 1], "crystals": ["Ta₂C is indexed in P-3m1, with a = 3.103 Å, c = 4.933 Å, as DFT relaxed it. It started from the Crystallography Open Database's entry 8101059, which PET-MAD relaxed first."], "structure_relaxed_by_PET_MAD": {"cell_angstrom": [[-4.654, 2.687, 0.0], [-10.86, -24.184, 0.0], [0.0, 0.0, 33.108]], "elements": ["Ta", "Ta", "Ta", "Ta", "Ta", "Ta", "Ta", "Ta", "Ta", "Ta", "Ta", "Ta", "Ta", "Ta", "Ta", "Ta", "Ta", "C", "C", "C", "C", "C", "C", "C", "C", "C", "C", "C", "C", "C", "C", "C", "C", "C", "Ta", "Ta", "Ta", "Ta", "Ta", "Ta", "Ta", "Ta", "Ta", "Ta", "Ta", "Ta", "Ta", "Ta", "Ta", "Ta", "Ta", "Ta", "Ta", "Ta", "Ta", "Ta", "Ta", "Ta", "Ta", "Ta", "Ta", "Ta", "Ta", "Ta", "Ta", "Ta", "Ta", "Ta", "C", "C", "C", "C", "C", "C", "C", "C", "C", "C", "C", "C", "C", "C", "C", "C", "C", "Ta", "Ta", "Ta", "Ta", "Ta", "Ta", "Ta", "Ta", "Ta", "Ta", "Ta", "Ta", "Ta", "Ta", "Ta", "Ta", "Ta", "K", "K", "K", "K", "K", "K", "K", "K", "K", "K", "K", "K", "K", "K", "K", "K", "K", "K", "K", "K", "K", "K", "K", "K", "K", "K", "K", "K"], "positions_angstrom": [[-13.961, -20.602, 5.5], [-12.41, -17.915, 5.5], [-10.858, -20.602, 5.5], [-10.858, -15.228, 5.5], [-9.307, -17.915, 5.5], [-9.307, -12.541, 5.5], [-7.756, -15.228, 5.5], [-7.756, -9.854, 5.5], [-6.204, -12.541, 5.5], [-6.204, -7.166, 5.5], [-4.653, -9.854, 5.5], [-4.653, -4.479, 5.5], [-7.756, -4.479, 5.5], [-3.101, -1.792, 5.5], [-6.204, -1.792, 5.5], [-1.55, 0.895, 5.5], [-4.653, 0.895, 5.5], [-12.411, -21.497, 6.71], [-10.859, -18.81, 6.71], [-13.962, -18.81, 6.71], [-9.308, -16.123, 6.71], [-12.411, -16.123, 6.71], [-7.756, -13.436, 6.71], [-10.859, -13.436, 6.71], [-6.205, -10.749, 6.71], [-9.308, -10.749, 6.71], [-4.654, -8.062, 6.71], [-7.756, -8.062, 6.71], [-3.102, -5.375, 6.71], [-6.205, -5.375, 6.71], [-1.551, -2.688, 6.71], [-4.654, -2.688, 6.71], [-4.654, 2.687, 6.71], [-3.102, -0.0, 6.71], [-10.86, -22.393, 7.956], [-9.308, -19.706, 7.956], [-12.411, -19.706, 7.956], [-7.757, -17.018, 7.956], [-10.86, -17.018, 7.956], [-10.86, -11.644, 7.956], [-9.308, -14.331, 7.956], [-9.308, -8.957, 7.956], [-7.757, -11.644, 7.956], [-7.757, -6.27, 7.956], [-6.206, -8.957, 7.956], [-6.206, -3.583, 7.956], [-4.654, -6.27, 7.956], [-4.654, -0.896, 7.956], [-3.103, -3.583, 7.956], [-3.103, 1.791, 7.956], [-1.551, -0.896, 7.956], [-13.961, -20.603, 10.398], [-12.411, -17.913, 10.403], [-10.857, -20.596, 10.398], [-10.856, -15.228, 10.397], [-9.311, -17.918, 10.399], [-9.313, -12.544, 10.397], [-7.756, -15.225, 10.398], [-7.755, -9.847, 10.398], [-6.202, -12.542, 10.395], [-6.204, -7.17, 10.401], [-4.654, -9.853, 10.405], [-4.653, -4.478, 10.404], [-7.752, -4.477, 10.4], [-3.1, -1.792, 10.394], [-6.21, -1.794, 10.397], [-1.553, 0.896, 10.401], [-4.653, 0.904, 10.397], [-12.414, -21.494, 11.639], [-10.857, -18.81, 11.649], [-13.957, -18.805, 11.64], [-9.313, -16.121, 11.637], [-12.411, -16.131, 11.638], [-7.754, -13.445, 11.633], [-10.852, -13.436, 11.638], [-6.196, -10.746, 11.636], [-9.313, -10.746, 11.634], [-4.653, -8.065, 11.644], [-7.754, -8.063, 11.648], [-3.099, -5.375, 11.648], [-6.202, -5.372, 11.644], [-1.556, -2.682, 11.633], [-4.652, -2.694, 11.634], [0.003, -0.002, 11.642], [-3.093, 0.004, 11.634], [-10.858, -22.387, 12.839], [-9.305, -19.708, 12.894], [-12.412, -19.71, 12.864], [-7.755, -17.022, 12.828], [-10.855, -17.016, 12.875], [-10.856, -11.649, 12.888], [-9.299, -14.334, 12.89], [-9.306, -8.966, 12.883], [-7.755, -11.648, 12.819], [-7.749, -6.266, 12.856], [-6.207, -8.968, 12.893], [-6.198, -3.577, 12.892], [-4.654, -6.28, 12.855], [-4.651, -0.896, 12.819], [-3.095, -3.581, 12.882], [-3.101, 1.784, 12.89], [-1.547, -0.899, 12.886], [-12.031, -14.004, 16.145], [-12.43, -9.022, 16.029], [-15.703, -20.428, 16.182], [-16.143, -15.966, 16.261], [-19.56, -26.952, 16.216], [-20.122, -22.379, 16.022], [-23.714, -28.731, 16.23], [-14.319, -12.532, 20.026], [-10.124, -10.643, 20.093], [-18.108, -19.108, 20.051], [-13.872, -17.189, 20.144], [-21.875, -25.592, 20.09], [-17.672, -23.698, 20.142], [-21.43, -30.192, 20.13], [-12.0, -13.867, 23.86], [-12.443, -9.26, 23.86], [-15.768, -20.392, 23.86], [-16.211, -15.786, 23.86], [-19.535, -26.918, 23.86], [-19.978, -22.312, 23.86], [-23.746, -28.838, 23.86], [-14.327, -12.523, 27.608], [-10.116, -10.604, 27.608], [-18.095, -19.049, 27.608], [-13.884, -17.13, 27.608], [-21.862, -25.575, 27.608], [-17.651, -23.656, 27.608], [-21.419, -30.181, 27.608]]}, "structure_relaxed_by_DFT": {"cell_angstrom": [[-4.654, 2.687, 0.0], [-10.86, -24.184, 0.0], [0.0, 0.0, 33.108]], "elements": ["Ta", "Ta", "Ta", "Ta", "Ta", "Ta", "Ta", "Ta", "Ta", "Ta", "Ta", "Ta", "Ta", "Ta", "Ta", "Ta", "Ta", "C", "C", "C", "C", "C", "C", "C", "C", "C", "C", "C", "C", "C", "C", "C", "C", "C", "Ta", "Ta", "Ta", "Ta", "Ta", "Ta", "Ta", "Ta", "Ta", "Ta", "Ta", "Ta", "Ta", "Ta", "Ta", "Ta", "Ta", "Ta", "Ta", "Ta", "Ta", "Ta", "Ta", "Ta", "Ta", "Ta", "Ta", "Ta", "Ta", "Ta", "Ta", "Ta", "Ta", "Ta", "C", "C", "C", "C", "C", "C", "C", "C", "C", "C", "C", "C", "C", "C", "C", "C", "C", "Ta", "Ta", "Ta", "Ta", "Ta", "Ta", "Ta", "Ta", "Ta", "Ta", "Ta", "Ta", "Ta", "Ta", "Ta", "Ta", "Ta", "K", "K", "K", "K", "K", "K", "K", "K", "K", "K", "K", "K", "K", "K", "K", "K", "K", "K", "K", "K", "K", "K", "K", "K", "K", "K", "K", "K"], "positions_angstrom": [[-13.961, -20.602, 5.5], [-12.41, -17.915, 5.5], [-10.858, -20.602, 5.5], [-10.858, -15.228, 5.5], [-9.307, -17.915, 5.5], [-9.307, -12.541, 5.5], [-7.756, -15.228, 5.5], [-7.756, -9.854, 5.5], [-6.204, -12.541, 5.5], [-6.204, -7.166, 5.5], [-4.653, -9.854, 5.5], [-4.653, -4.479, 5.5], [-7.756, -4.479, 5.5], [-3.101, -1.792, 5.5], [-6.204, -1.792, 5.5], [-1.55, 0.895, 5.5], [-4.653, 0.895, 5.5], [-12.411, -21.497, 6.71], [-10.859, -18.81, 6.71], [-13.962, -18.81, 6.71], [-9.308, -16.123, 6.71], [-12.411, -16.123, 6.71], [-7.756, -13.436, 6.71], [-10.859, -13.436, 6.71], [-6.205, -10.749, 6.71], [-9.308, -10.749, 6.71], [-4.654, -8.062, 6.71], [-7.756, -8.062, 6.71], [-3.102, -5.375, 6.71], [-6.205, -5.375, 6.71], [-1.551, -2.688, 6.71], [-4.654, -2.688, 6.71], [-4.654, 2.687, 6.71], [-3.102, -0.0, 6.71], [-10.86, -22.393, 7.956], [-9.308, -19.706, 7.956], [-12.411, -19.706, 7.956], [-7.757, -17.018, 7.956], [-10.86, -17.018, 7.956], [-10.86, -11.644, 7.956], [-9.308, -14.331, 7.956], [-9.308, -8.957, 7.956], [-7.757, -11.644, 7.956], [-7.757, -6.27, 7.956], [-6.206, -8.957, 7.956], [-6.206, -3.583, 7.956], [-4.654, -6.27, 7.956], [-4.654, -0.896, 7.956], [-3.103, -3.583, 7.956], [-3.103, 1.791, 7.956], [-1.551, -0.896, 7.956], [-13.966, -20.604, 10.428], [-12.414, -17.916, 10.433], [-10.863, -20.6, 10.429], [-10.862, -15.228, 10.428], [-9.313, -17.918, 10.429], [-9.313, -12.543, 10.428], [-7.76, -15.228, 10.43], [-7.758, -9.851, 10.428], [-6.208, -12.542, 10.425], [-6.208, -7.17, 10.431], [-4.655, -9.855, 10.433], [-4.656, -4.481, 10.432], [-7.757, -4.479, 10.43], [-3.105, -1.793, 10.425], [-6.211, -1.796, 10.428], [-1.554, 0.893, 10.43], [-4.656, 0.897, 10.428], [-12.418, -21.499, 11.664], [-10.862, -18.81, 11.672], [-13.963, -18.807, 11.665], [-9.314, -16.12, 11.666], [-12.415, -16.129, 11.667], [-7.758, -13.442, 11.664], [-10.859, -13.434, 11.668], [-6.2, -10.747, 11.662], [-9.316, -10.747, 11.661], [-4.658, -8.068, 11.67], [-7.759, -8.066, 11.673], [-3.102, -5.374, 11.672], [-6.205, -5.371, 11.668], [-1.559, -2.685, 11.66], [-4.655, -2.695, 11.662], [-0.003, -0.005, 11.668], [-3.099, 0.001, 11.663], [-10.861, -22.389, 12.864], [-9.312, -19.706, 12.901], [-12.419, -19.713, 12.878], [-7.762, -17.022, 12.861], [-10.86, -17.015, 12.883], [-10.859, -11.643, 12.899], [-9.309, -14.329, 12.9], [-9.313, -8.964, 12.895], [-7.757, -11.642, 12.85], [-7.754, -6.266, 12.872], [-6.21, -8.964, 12.908], [-6.203, -3.578, 12.906], [-4.658, -6.276, 12.871], [-4.657, -0.897, 12.849], [-3.101, -3.58, 12.895], [-3.107, 1.788, 12.902], [-1.553, -0.899, 12.898], [-11.944, -13.888, 16.123], [-12.478, -9.134, 16.09], [-15.714, -20.492, 16.133], [-16.101, -15.921, 16.124], [-19.554, -26.914, 16.131], [-20.065, -22.355, 16.084], [-23.772, -28.773, 16.12], [-14.333, -12.55, 20.087], [-10.12, -10.618, 20.088], [-18.099, -19.107, 20.094], [-13.873, -17.182, 20.078], [-21.869, -25.591, 20.092], [-17.657, -23.703, 20.127], [-21.43, -30.194, 20.088], [-11.999, -13.868, 23.881], [-12.442, -9.261, 23.881], [-15.767, -20.394, 23.881], [-16.21, -15.787, 23.881], [-19.534, -26.919, 23.881], [-19.978, -22.313, 23.881], [-23.746, -28.839, 23.881], [-14.326, -12.524, 27.63], [-10.115, -10.605, 27.63], [-18.094, -19.05, 27.63], [-13.883, -17.131, 27.63], [-21.862, -25.576, 27.63], [-17.651, -23.656, 27.63], [-21.418, -30.182, 27.63]]}, "work_of_adhesion_is_capped": "The calculated work to part is larger than the metal's own work of cohesion, so the work of adhesion is the latter. The work to part is the interface's, and a margin of under about 0.1 J/m² doesn't settle which would break first.", "run_times": ["search of a film's placings with PET-MAD (130 atoms): 80 s on 16 vCPUs (AMD EPYC).", "r²SCAN+rVV10 relaxation of a slab, 5 runs (28 to 130 atoms): 33 to 348 s each on 16 vCPUs (AMD EPYC, Intel Xeon)."]}